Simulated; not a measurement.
{"fragment": "CHCOH", "formula": "C2H2O", "face": "Co(0001)", "about": "Part of a network of reactions for the thermal atomic layer deposition of Co on itself. The slab was cut from the crystal at rev-vdW-DF2's lattice (a = 2.478, c = 4.003 Å), and is 6.0 Å thick, with its lowest 50% of atoms held. It's a magnet in rev-vdW-DF2, with up to 1.7 μB on an atom, and the learned potentials that proposed its structures take no spin. In rev-vdW-DF2's tests of this slab with Cl, CO and an adatom, a finer k-mesh than the energies' moved an energy of adsorption by up to 0.02 eV (1.2%), a wider cell (where the site was the same) by 0.01 eV (0.7%), and more held layers by 0.02 eV (0.9%), where the percentages are of those energies' mean size. r²SCAN+rVV10 makes the clean slab a stronger magnet than rev-vdW-DF2 does (1.80 μB an atom against 1.67), and can stand apart on it: counted from CH₄ and H₂, it puts a C atom 0.67 eV higher, against at most 0.13 on the pure metals without spin.", "method": "Plane-wave PAW DFT. rev-vdW-DF2 made the structures and vibrations, from starts that learned potentials proposed, and r²SCAN+rVV10, optB88-vdW and RPBE are single points on those structures. optB88-vdW is close kin to rev-vdW-DF2, so their agreement shows little, and RPBE has no dispersion, so it binds large fragments too weakly. A star marks what is adsorbed. Each fragment is alone in its cell on a clean face, where a film that grows is crowded and rough. Energies are electronic, with no zero-point energy unless they say so. The slab is Co64, with its lowest 32 atoms held, in a cell of 0.85 nm² by 22.5 Å, with a dipole correction. Its k-mesh is 2×2 shifted for structures and 3×3 shifted for energies, which are extrapolated from a Gaussian smearing of 0.2 eV. Each energy had a search for lower electronic states. rev-vdW-DF2's also tested for a magnet, and the other methods have spin only where it found one. Free molecules and solids were relaxed in rev-vdW-DF2 too, in cells and meshes of their own, and each method has one cutoff for them and the slab. Atoms count as bonded within 1.22 times the sum of their covalent radii plus 0.1 Å, and hollows of different stacking aren't told apart. Wavenumbers are with the slab held still, so by the reduced mass the stretch of a bond to one of its atoms is too low, by up to about half where that atom is much the lighter.", "search": "The learned potential PET-MAD relaxed 112 starts, which were made by docking it at random sites. It then tried 64 changes to the lowest. Another learned potential relaxed 144 more starts. DFT relaxed 1 of the proposed structures.", "known_errors": ["Against 9 binding energies of H, O and small molecules on Ru, Rh and Ir, derived from measurements, the mean absolute error was 0.33 eV (29% of the mean size) in rev-vdW-DF2, 0.49 (43%) in r²SCAN+rVV10, 0.33 (29%) in optB88-vdW and 0.29 (25%) in RPBE. In rev-vdW-DF2, all of them were too strong. RPBE's error is mostly that of NH₃ and two alkanes, which it binds too weakly or not at all. In rev-vdW-DF2, 7 differences between them of over 0.2 eV (0.61 on average) were 25% off, and 100% had the right sign. So rev-vdW-DF2 missed our pass mark (0.2 eV and 25%, with differences under 50% off and 85% right in sign). Trends between faces are barely tested. No measured case had a halogen, a precursor or a large ligand, or was on Mo or a compound.", "A random 75 early fragments were searched again, about three times as hard and from another seed. In rev-vdW-DF2 that found a state over 0.1 eV lower (3% of a mean formation energy) in 6 of them, by at most 0.8 eV. The larger ones among them had had about 50 to 65 starts on PET-MAD, where later ones have 112."], "adsorption_energy_eV": {"reaction": "CHCOH(g) → CHCOH*", "rev-vdW-DF2": -3.32, "r²SCAN+rVV10": -3.46, "optB88-vdW": -3.17, "RPBE": -2.35, "range": "1.11 eV, 36% of their mean size (0.29 eV without RPBE)", "signs": "agree"}, "formation_energy_eV": {"reaction": "2 CH4(g) + H2O(g) → CHCOH* + 4 H2(g)", "rev-vdW-DF2": 2.18, "r²SCAN+rVV10": 2.52, "optB88-vdW": 2.26, "RPBE": 3.29, "range": "1.11 eV, 43% of their mean size (0.34 eV without RPBE)", "signs": "agree"}, "desorption": {"about": "Whole, by detailed balance with an ideal gas, assuming that every collision sticks with no barrier, on 15 sites a nm². It may react sooner. The adsorbate's atoms vibrate harmonically on a rigid slab, with imaginary modes and those under 50 cm⁻¹ raised to that, which understates the entropy of what is loosely bound.", "°C": [200, 300, 400], "rev-vdW-DF2_zero_point_change_on_adsorbing_eV": 0.06, "free_energy_of_adsorption_at_10_Pa_eV": {"rev-vdW-DF2": [-1.96, -1.69, -1.41], "r²SCAN+rVV10": [-2.11, -1.83, -1.56], "optB88-vdW": [-1.81, -1.54, -1.26], "RPBE": [-0.99, -0.72, -0.44]}, "log10_rate_constant_per_s": {"rev-vdW-DF2": [-16.8, -10.8, -6.6], "r²SCAN+rVV10": [-18.4, -12.1, -7.7], "optB88-vdW": [-15.2, -9.5, -5.4], "RPBE": [-6.5, -2.3, 0.7], "range": [11.9, 9.8, 8.4], "range_without_RPBE": [3.2, 2.6, 2.3]}}, "in_rev-vdW-DF2": {"bonded": "C to 3 Co (×2)", "bonds_to_the_slab_Å": {"C1–Co(s)": [2.0, 2.02, 2.02], "C3–Co(s)": [1.99, 2.09, 2.1]}, "own_bonds_Å": {"C1–H2": 1.1, "C1–C3": 1.41, "C3–O4": 1.37, "O4–H5": 0.98}, "bader_charge_e": -0.67, "bader_charges_e": {"C1": -0.46, "H2": 0.09, "C3": 0.19, "O4": -1.05, "H5": 0.56}, "work_function_eV": {"clean": 5.21, "with_it": 5.0}, "d_band_centre_of_the_bonded_atoms_when_clean_eV": -1.39, "moment_of_the_cell_μB": {"clean": 106.89, "with_it": 105.29}, "largest_move_of_a_slab_atom_Å": 0.11, "wavenumbers_cm-1": "90 172 236 303 370 385 460 583 757 932 1035 1178 1290 2976 3559", "structure_Å": "C1 0.00 0.00 1.43; H2 0.49 0.29 2.38; C3 -1.22 -0.71 1.49; O4 -1.73 -1.01 2.72; H5 -2.57 -1.49 2.61; Co(s) 1.26 0.72 0.06; Co(s) 0.10 -1.48 0.06; Co(s) -1.22 0.82 0.06; Co(s) -2.39 -1.39 0.04"}, "run_times": ["a search for a fragment's poses with the learned potential PET-MAD (69 atoms): 693 s on 16 vCPUs (Intel Xeon).", "relaxations with a learned potential, and not DFT (69 atoms): 15 s on one shared H100.", "rev-vdW-DF2 relaxation of a slab, 2 runs (64 to 69 atoms): 82 to 487 s each on 16 vCPUs (Intel Xeon).", "rev-vdW-DF2 single point on a slab, with a search for lower electronic states, 3 runs (64 to 69 atoms): 138 to 294 s each on 16 vCPUs (AMD EPYC, Intel Xeon).", "r²SCAN+rVV10 single point on a slab, with a search for lower electronic states, 2 runs (64 to 69 atoms): 241 to 1,435 s each on 16 vCPUs (AMD EPYC, Intel Xeon).", "optB88-vdW single point on a slab, with a search for lower electronic states, 2 runs (64 to 69 atoms): 277 to 849 s each on 16 vCPUs (Intel Xeon).", "RPBE single point on a slab, with a search for lower electronic states, 2 runs (64 to 69 atoms): 124 to 151 s each on 16 vCPUs (AMD EPYC).", "rev-vdW-DF2 force constants of an adsorbate by finite differences in the DFT code (69 atoms): 719 s on 16 vCPUs (AMD EPYC)."]}